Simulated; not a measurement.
{"formula": "Ba4SnTeI2", "space_group": "P2/m", "property": "Bader charges", "method": {"name": "r²SCAN+rVV10, with Bader's analysis of the density", "program": "our DFT code", "known_error": "In our tests on over 100 crystals, our DFT code's and VASP's mean charges of an element differed by 0.01 e in the median, and by about 0.3 e at most, in perchlorates, where our DFT code's match a calculation with all the electrons."}, "notes": ["A Bader charge is not an oxidation state: in a salt it's usually smaller, and in an alloy it also counts how the atoms share the space.", "Our own script averages the atoms' charges, and gives any maximum of the density on a bond between two like atoms of a non-metal or metalloid to those atoms.", "Electrons between the atoms, as in an electride, count as an atom's unless the density has a maximum there.", "The values leave out spin–orbit coupling."], "caution": "The crystal's structure or ground state is in some doubt; see the notes after the results.", "structure": {"cell": {"a": 8.742, "b": 5.059, "c": 8.684, "beta": 109.69}, "sites": [["Ba", "2m", 0.2485, 0, 0.7779], ["Ba", "2n", 0.2333, 0.5, 0.2234], ["Sn", "1a", 0, 0, 0], ["Te", "1e", 0.5, 0.5, 0], ["I", "1f", 0, 0.5, 0.5], ["I", "1g", 0.5, 0, 0.5]], "relaxed_in": "r²SCAN+rVV10", "starting_structure": "a calculated one from the Alexandria database"}, "values": {"mean_charges_e": {"Ba": 1.31, "Sn": -2.09, "Te": -1.44, "I": -0.86}, "mean_basin_volumes_Å3": {"Ba": 31.9, "Sn": 62.0, "Te": 57.1, "I": 57.5}}, "ground_state": {"method": "r²SCAN+rVV10", "program": "our DFT code", "energy_above_hull_meV_per_atom": 13, "magnetic_order": "none"}, "notes_on_the_results": {"notes": ["The remaining notes are on the crystal's structure and ground state.", "The ground state's bands, in r²SCAN+rVV10, touch or overlap only slightly, and that functional can close a real gap."]}, "run_times": {"this_property": ["Our DFT code, r²SCAN+rVV10 single point with Bader charges (8 atoms, 250 k-points): 20 s on 16 vCPUs (Intel Xeon)."]}}